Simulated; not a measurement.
{"formula": "HfSe2", "space_group": "P-3m1", "property": "electronic permittivity and Born charges", "method": {"name": "HSE06 perturbation theory, with the ions held, on the structure from r²SCAN+rVV10", "program": "dft", "known_error": "In our tests of HSE06 on 19 crystals without moments, the electronic permittivity was typically 2% from the measured one, and at worst 35% too low."}, "notes": ["The indices and the reflectance, at normal incidence, hold well below the gap and above the vibrations, and the polarisability is by Clausius and Mossotti's relation. A single permittivity is a mean over directions, and the single index and the reflectance follow from the mean electronic permittivity. The principal indices are listed lowest first, and the birefringence is their spread.", "Tensors have x along a and y in the plane of a and b, and a Born tensor is that of the atom at its site's listed position, with a row for each direction of the field.", "The structure's stability wasn't tested in HSE06.", "The values leave out spin–orbit coupling.", "The remaining notes are on the crystal's structure and ground state.", "With spin–orbit coupling a gap in r²SCAN+rVV10 is usually too narrow, so it needn't be nearer the real one than the gap without."], "caution": "Some of these results are doubtful; see the notes after them.", "structure": {"cell": {"a": 3.752, "c": 6.207}, "sites": [["Hf", "1a", 0, 0, 0], ["Se", "2d", "1/3", "2/3", 0.2511]], "relaxed_in": "r²SCAN+rVV10", "starting_structure": "a calculated one from the Materials Project"}, "values": {"electronic_permittivity": 8.67, "refractive_index": 2.95, "principal_refractive_indices": [2.361, 3.198, 3.198], "birefringence": 0.837, "reflectance_below_the_gap": 0.243, "electronic_polarisability_Å3_per_formula_unit": 13.0, "electronic_permittivity_tensor": [[10.2, 0, 0], [0, 10.2, 0], [0, 0, 5.57]], "born_charges_e": [{"site": "Hf", "mean": 5.03, "tensor": [[6.64, 0, 0], [0, 6.64, 0], [0, 0, 1.82]]}, {"site": "Se", "mean": -2.52, "tensor": [[-3.32, 0, 0], [0, -3.32, 0], [0, 0, -0.91]]}]}, "measured": ["Measured: electronic permittivity 8.05 (CdI2 type, in the basal plane, 298 K, infrared reflectance).", "Measured: electronic permittivity 8.05 (in the basal plane, infrared reflectivity).", "Measured: refractive index 2.84 (at 589 nm, only one index listed).", "Measured: refractive index 2.84."], "ground_state": {"method": "r²SCAN+rVV10", "program": "dft", "energy_above_hull_meV_per_atom": 0, "magnetic_order": "none"}, "notes_on_the_results": {"notes": ["Where the gap without exact exchange is narrow or closed, as it is here, HSE06's electronic permittivity can be far off.", "The remaining notes are on the crystal's structure and ground state.", "At its size, the gap in r²SCAN+rVV10 is typically 20 to 40% too narrow, by our tests, and can be under half the real one."]}, "run_times": {"this_property": ["HSE06 single point (3 atoms, 75 k-points): 11 s on 16 vCPUs (AMD EPYC).", "HSE06 DFPT permittivity and Born charges with their ground state (3 atoms, 75 k-points, 1,568-point k-mesh for the field's response in a reduced basis, 32-point k-mesh for the exact exchange in that response): 8.1 min on 16 vCPUs (AMD EPYC).", "Together these used 2.2 vCPU-hours."]}}